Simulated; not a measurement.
{"formula": "Ta2Ru5Si", "space_group": "Pbam", "property": "relaxed structure and formation energy", "method": {"name": "r²SCAN", "program": "dft", "known_error": "On alloys and other crystals with few anions or none in our tests, it missed measured formation enthalpies by 0.05 eV per atom and volumes by 1.5% on average. Its competing phases and elements may have used any of our builds. Put on one zero, their energies agreed within 0.13 meV per atom in nine of ten, but about one magnetic run in fifty ended in another state."}, "notes": ["A learned potential took the relaxation's first steps, and DFT finished it. No distortion of lower symmetry was looked for, except any that an order of spins or orbitals brings, so the crystal may be unstable against one.", "The values with spin–orbit coupling rest on a further run, with no atom moved. All the others leave it out.", "The hull is built from a list of measured and predicted phases of these elements, in the same method. Most of those were relaxed by a learned potential and then loosely by DFT, which in a few left the potential's cell as it was.", "In our tests the cohesive energies of 22 transition metals missed by 0.4 eV per atom on average, and a compound carries its elements' errors in proportion.", "The states at the Fermi level are averaged over about 0.1 eV.", "A label such as Ru1 counts that element's sites, in the structure's order.", "The formation energy is relative to bcc Ta, hcp Ru and diamond Si.", "Our list of phases has no other structure of this formula, so none was compared."], "values": {"formation_energy_eV_per_atom": -0.505, "energy_above_hull_meV_per_atom": 0, "cohesive_energy_eV_per_atom": 7.01, "band_gap_eV": 0.0, "states_at_fermi_level_per_eV_per_atom": 0.51, "unenhanced_sommerfeld_coefficient_mJ_per_K2_per_mol_of_atoms": 1.21, "density_g_per_cm3": 13.02, "volume_Å3_per_atom": 14.27, "magnetic_order": "none", "formation_energy_with_spin_orbit_eV_per_atom": -0.508, "band_gap_with_spin_orbit_eV": 0.0, "states_at_fermi_level_with_spin_orbit_per_eV_per_atom": 0.52, "dimensions_of_bonding": 3, "is_polar": false, "nearest_neighbours_Å": {"Ru–Si": 2.52, "Ta–Ru": 2.62}, "neighbours": {"Ta": "10 Ru at 2.62 to 2.81 Å, 2 Si at 3.10 Å and 1 Ta at 3.35 Å", "Ru1": "4 Ta at 2.66 Å, 2 Si at 2.68 Å and 6 Ru (2 at 2.77 and 4 at 2.92 Å)", "Ru2": "2 Si at 2.52 Å, 4 Ta (2 at 2.63, 1 at 2.69 and 1 at 2.76 Å) and 7 Ru at 2.87 to 2.92 Å", "Ru3": "1 Si at 2.52 Å, 4 Ta (2 at 2.62 and 2 at 2.81 Å) and 7 Ru at 2.69 to 2.88 Å", "Si": "8 Ru (6 at 2.52 and 2 at 2.68 Å) and 4 Ta at 3.10 Å"}, "lowest_mixture_of_other_formulas": [{"formula": "Ta3Ru5", "space_group": "Pbam", "share_of_atoms": 0.667, "formation_energy_eV_per_atom": -0.401, "structure_is_by_analogy": true}, {"formula": "RuSi", "space_group": "P2_13", "share_of_atoms": 0.25, "formation_energy_eV_per_atom": -0.66, "structure_is_from": "the Materials Project"}, {"formula": "Ru", "share_of_atoms": 0.083}], "energy_above_that_mixture_meV_per_atom": -73}, "structure": {"cell": {"a": 5.351, "b": 10.355, "c": 4.122}, "sites": [["Ta", "4g", 0.1609, 0.1389, 0], ["Ru", "2b", 0, 0, 0.5], ["Ru", "4g", 0.1736, 0.3932, 0], ["Ru", "4h", 0.1037, 0.7378, 0.5], ["Si", "2d", 0, 0.5, 0.5]], "relaxed_in": "r²SCAN", "before_relaxation": {"source": "a guess, made by putting other elements into another crystal's structure, and relaxing or resizing it with learned potentials", "space_group": "Pbam", "cell": {"a": 5.362, "b": 10.301, "c": 4.153}, "sites": [["Ta", "4g", 0.1529, 0.1389, 0], ["Ru", "2b", 0, 0, 0.5], ["Ru", "4g", 0.1667, 0.3931, 0], ["Ru", "4h", 0.1136, 0.7352, 0.5], ["Si", "2d", 0, 0.5, 0.5]]}}, "notes_on_the_results": {"notes": ["The relaxed crystal is itself among the listed phases, one built by analogy with a form of V₂Ru₅Si.", "No lower state came from starting with parallel spins."]}, "run_times": {"relaxation_and_ground_state": ["The learned potential PET-MAD, first guess at the structure, which DFT may not use (16 atoms): 11 s on 4 vCPUs (Intel Xeon).", "r²SCAN single point, 2 runs (16 atoms): 16 s (168 k-points, light settings) and 19 s (48 k-points, spin-polarised) on 4 vCPUs (AMD EPYC).", "r²SCAN single point, 3 runs (16 atoms): from 11 s (168 k-points, spin-polarised, light settings) to 16 s (378 k-points) on 16 vCPUs (AMD EPYC), summing to 42 s.", "r²SCAN relaxation (16 atoms, 168 k-points, 6 steps): 14 s on 16 vCPUs (AMD EPYC).", "r²SCAN single point with band energies (16 atoms, 210 k-points, bands at 193 k-points): 24 s on 16 vCPUs (AMD EPYC).", "r²SCAN single point with density of states (16 atoms, 108 k-points, 864-point k-mesh for the density of states): 15 s on 16 vCPUs (AMD EPYC).", "r²SCAN+SOC single point with density of states (16 atoms, 108 k-points, 864-point k-mesh for the density of states): 75 s on 16 vCPUs (AMD EPYC).", "Together these used 48 vCPU-minutes."]}}